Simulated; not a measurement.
{"formula": "Ti2NbSi", "space_group": "P4/mmm", "property": "electric field gradients and quadrupole couplings", "method": {"name": "r²SCAN", "program": "dft", "known_error": "In our tests on 74 crystals, 83 quadrupole couplings of various elements lay typically 10% from the measured ones, and within 25% four times in five, though small ones can be far off."}, "notes": ["The gradients are for atoms at rest. Vzz is the tensor's principal value of largest size. A coupling is the size of eQVzz/h, for the isotope's tabulated quadrupole moment Q (Stone, IAEA, INDC(NDS)-0833, 2021)."], "caution": "Some of these results are doubtful; see the notes after them.", "structure": {"cell": {"a": 4.23, "c": 3.509}, "sites": [["Ti", "2e", 0, 0.5, 0.5], ["Nb", "1a", 0, 0, 0], ["Si", "1c", 0.5, 0.5, 0]], "relaxed_in": "r²SCAN", "starting_structure": "a calculated one from the Alexandria database"}, "values": {"sites": {"Ti": {"Vzz_1e21_V_per_m2": -3.71, "asymmetry": 0.01, "isotope": "49Ti", "quadrupole_coupling_size_MHz": 22.1, "highest_NQR_line_MHz": 4.74}, "Nb": {"Vzz_1e21_V_per_m2": -4.04, "asymmetry": 0.0, "Vzz_axis": "along c", "isotope": "93Nb", "quadrupole_coupling_size_MHz": 31.2, "highest_NQR_line_MHz": 5.21}, "Si": {"Vzz_1e21_V_per_m2": 1.08, "asymmetry": 0.0}}}, "ground_state": {"method": "r²SCAN", "program": "dft", "energy_above_hull_meV_per_atom": 74, "magnetic_order": "none"}, "notes_on_the_results": {"notes": ["By Löwdin's projections, Nb's d orbitals hold 4.66 electrons, and dxy + dx²−y² − (dxz + dyz)/2 − dz² is −0.12, with z along the axis of Vzz. These counts move charge from anions to cations, so they compare only between sites with like neighbours, and to about 0.03 electron. A positive imbalance makes Vzz more positive, but uneven p orbitals, which aren't counted, often outweigh it.", "At Ti and Si, a coarser mesh of k-points may change the gradient by up to a quarter, or by 0.04 × 10²¹ V/m² where it is small.", "The remaining notes are on the crystal's structure and ground state.", "Another structure of this formula, one from Alexandria in space group Cmcm, lies 48 meV per atom below the crystal."]}, "run_times": {"this_property": ["r²SCAN single point with electric field gradients (4 atoms, 15,884 k-points): 20 s on 16 vCPUs (Intel Xeon).", "r²SCAN single point with electric field gradients (4 atoms, 6,300 k-points): 31 s on 4 vCPUs (Intel Xeon).", "r²SCAN single point (4 atoms, 3,146 k-points): 18 s on 4 vCPUs (Intel Xeon).", "Together these used 8.6 vCPU-minutes."]}}